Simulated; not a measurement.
{"formula": "KSi", "space_group": "I4_1/acd", "property": "relaxed structure and formation energy", "method": {"name": "r²SCAN", "program": "dft", "known_error": "On alloys and other crystals with few anions or none in our tests, it missed measured formation enthalpies by 0.05 eV per atom and volumes by 1.5% on average. Its competing phases and elements may have used any of our builds. Put on one zero, their energies agreed within 0.13 meV per atom in nine of ten, but about one magnetic run in fifty ended in another state."}, "notes": ["A learned potential took the relaxation's first steps, and DFT finished it. No distortion of lower symmetry was looked for, except any that an order of spins or orbitals brings, so the crystal may be unstable against one.", "The hull is built from a list of measured and predicted phases of these elements, in the same method. Most of those were relaxed by a learned potential and then loosely by DFT, which in a few left the potential's cell as it was.", "A label such as K1 counts that element's sites, in the structure's order.", "The formation energy is relative to bcc K and diamond Si.", "A real form can lie above another if it is made at high pressure or temperature. DFT can also misrank two forms, as r²SCAN puts rutile above anatase, and hcp Co above bcc.", "The gap in r²SCAN is typically 20 to 30% too narrow, by our tests."], "values": {"formation_energy_eV_per_atom": -0.127, "energy_above_hull_meV_per_atom": 15, "cohesive_energy_eV_per_atom": 2.89, "band_gap_eV": 1.53, "gap_is_direct": false, "least_direct_gap_eV": 1.72, "density_g_per_cm3": 1.85, "volume_Å3_per_atom": 30.12, "magnetic_order": "none", "dimensions_of_bonding": 3, "is_polar": false, "nearest_neighbours_Å": {"Si–Si": 2.41, "K–Si": 3.47}, "neighbours": {"K1": "8 Si at 3.48 to 3.64 Å and 4 K (2 at 3.56 and 2 at 3.78 Å)", "K2": "6 Si (2 at 3.47, 2 at 3.52 and 2 at 3.65 Å) and 5 K (2 at 3.56, 1 at 3.65 and 2 at 3.78 Å)", "Si": "3 Si (2 at 2.41 and 1 at 2.43 Å) and 7 K at 3.47 to 3.65 Å"}, "lowest_mixture_of_other_formulas": [{"formula": "K4Si23", "space_group": "Pm-3n", "share_of_atoms": 0.587, "formation_energy_eV_per_atom": -0.031, "structure_is_from": "the Materials Project"}, {"formula": "K", "share_of_atoms": 0.413}], "energy_above_that_mixture_meV_per_atom": -109}, "measured": ["Measured on KSi (P-43n): volume 31.40 Å³/atom (293 K, diffraction)."], "structure": {"origin_choice": 2, "cell": {"a": 10.585, "c": 17.207}, "sites": [["K", "16e", 0.1427, 0, 0.25], ["K", "16f", 0.1221, 0.3721, 0.125], ["Si", "32g", 0.0614, 0.1531, 0.4242]], "relaxed_in": "r²SCAN", "before_relaxation": {"source": "a calculated one from the Materials Project", "space_group": "I4_1/acd", "origin_choice": 2, "cell": {"a": 10.587, "c": 17.218}, "sites": [["K", "16e", 0.143, 0, 0.25], ["K", "16f", 0.1216, 0.3716, 0.125], ["Si", "32g", 0.0608, 0.1528, 0.4242]]}}, "notes_on_the_results": {"notes": ["The crystal lies 15 meV per atom above another structure of this formula, a measured one (COD 8102921) in space group P-43n. That structure has a formation energy of −0.142 eV per atom and 31.4 Å³ per atom, and is listed with 64 atoms in its primitive cell. On its own mesh of k-points, that structure's gap is 1.6 eV in r²SCAN.", "The relaxed crystal is itself among the listed phases, one from the Materials Project, and the Materials Project or the COD lists a sample in its space group.", "No moments survive from a start with parallel spins.", "The band gap is indirect, from Γ to the zone-boundary point k = (0.5, 0.5, 0). The least direct gap lies at a point near k = (0.49, 0.49, 0). Here k is in the reciprocal axes of the conventional cell."]}, "run_times": {"relaxation_and_ground_state": ["The learned potential PET-MAD, first guess at the structure, which DFT may not use (32 atoms): 23 s on 4 vCPUs (AMD EPYC).", "r²SCAN single point, 2 runs (32 atoms): 11 s (75 k-points) and 12 s (16 k-points, spin-polarised) on 16 vCPUs (AMD EPYC).", "r²SCAN relaxation (32 atoms, 16 k-points, 4 steps): 12 s on 16 vCPUs (AMD EPYC).", "r²SCAN single point with band energies, 3 runs (32 atoms, 16 k-points): from 12 s (bands at 15 k-points) to 19 s (bands at 32 k-points) on 16 vCPUs (AMD EPYC), summing to 43 s.", "Together these used 22 vCPU-minutes."]}}